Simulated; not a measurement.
{"formula": "KPb2Cl5", "space_group": "P2_1/c", "property": "the phonon spectrum, its stability, and the vibrational entropy and zero-point energy", "method": {"name": "harmonic phonons, starting from the crystal as relaxed in r²SCAN+rVV10", "program": "dft", "settings": {"functional": "r2SCAN"}, "run_in": "r²SCAN+rVV10", "as_run": ["Harmonic phonons with r²SCAN+rVV10, by frozen waves at 8 distinct wavevectors, interpolated by phonopy from a superlattice that is at least 15 Å across. The LO–TO splitting is from Born charges and ε∞ found by perturbation theory with r²SCAN."], "by_quantity": ["standard entropy: r²SCAN+rVV10, harmonic, at 298 K", "heat capacity: r²SCAN+rVV10, harmonic, at constant volume, at 298 K", "highest phonon at Γ without LO–TO splitting: r²SCAN+rVV10, harmonic"], "in_general": "Force constants come from frozen waves, after relaxing the crystal again if the functional is another, and the LO–TO splitting from Born charges. Anharmonicity is left out, so a structure that heat keeps stable can have imaginary modes. Soft modes depend strongly on the cell, and therefore on the functional. Nine in ten simple crystals' entropies lie within 6% of measured ones (76 tests; CRC Handbook; Robie and Hemingway, 1995). The DFT code gives the forces and Born charges. Our own scripts find the force constants and frequencies at the calculated wavevectors. phonopy interpolates between them, and the scripts sum over its modes."}, "notes": ["Harmonic phonons with r²SCAN+rVV10, by frozen waves at 8 distinct wavevectors, interpolated by phonopy from a superlattice that is at least 15 Å across. The LO–TO splitting is from Born charges and ε∞ found by perturbation theory with r²SCAN.", "Dispersion: the lowest and highest modes' frequencies in cm⁻¹ along three lines from Γ, in the reciprocal axes of the conventional cell, up to the wave that doubles the primitive cell. A point with * is interpolated. At ζ = 0 the modes have the field of a long wave along that line."], "values": {"has_no_imaginary_phonon_by_r²SCAN+rVV10": true, "lowest_optical_phonon_at_Γ_(negative_if_imaginary)_by_r²SCAN+rVV10_in_cm⁻¹": 31, "highest_phonon_at_Γ_without_the_LO_shift_by_r²SCAN+rVV10_in_cm⁻¹": 221, "lowest_phonon_among_the_waves_that_double_the_cell_(negative_if_imaginary)_by_r²SCAN+rVV10_in_cm⁻¹": 21, "most_imaginary_phonon_(negative_or_0_if_there_is_none)_by_r²SCAN+rVV10_in_cm⁻¹": 0, "top_of_the_phonon_spectrum_by_r²SCAN+rVV10_in_cm⁻¹": 231, "mean_phonon_frequency_by_r²SCAN+rVV10_in_cm⁻¹": 115, "ratio_of_the_lowest_phonon_gap's_upper_edge_to_its_lower_(1_if_there_is_no_gap)_by_r²SCAN+rVV10": 1, "zero-point_energy_by_r²SCAN+rVV10_in_meV_per_atom": 21.4, "vibrational_entropy_at_298_K_by_r²SCAN+rVV10_in_J/(K·mol_of_atoms)": 43.5, "harmonic_heat_capacity_at_298_K_by_r²SCAN+rVV10_in_J/(K·mol_of_atoms)": 24.2}, "structure": {"cell": {"a": 8.81, "b": 7.871, "c": 12.409, "beta": 89.98}, "sites": [["K", "4e", 0.0088, 0.0513, 0.3302], ["Pb", "4e", 0.2449, 0.5689, 0.4931], ["Pb", "4e", 0.5065, 0.0124, 0.3248], ["Cl", "4e", 0.0422, 0.1786, 0.0843], ["Cl", "4e", 0.2638, 0.6891, 0.7222], ["Cl", "4e", 0.2702, 0.156, 0.8113], ["Cl", "4e", 0.2747, 0.5386, 0.9988], ["Cl", "4e", 0.4571, 0.1671, 0.0978]], "relaxed_in": "r²SCAN+rVV10", "starting_structure": "a measured one from the Crystallography Open Database"}, "notes_on_the_results": {"notes": ["Stability: no mode is imaginary at the wavevectors that were calculated, and the interpolation finds none between them, though it can miss a weak instability to a uniform strain.", "At Γ the optical modes are at 31, 35, 36, 37, 38, 40, 41, 42, 44, 47, 47, 48, 52, 52, 57, 58, 59, 59, 64, 67, 69, 70, 77, 77, 78, 78, 79, 82, 83, 84, 87, 91, 94, 94, 95, 97, 102, 103, 105, 107, 109, 113, 113, 114, 115, 115, 115, 118, 118, 120, 122, 123, 127, 130, 131, 131, 133, 134, 136, 136, 137, 140, 143, 144, 145, 147, 149, 150, 154, 155, 160, 161, 161 (×2), 165, 165, 168, 169, 171, 171, 178, 178, 180, 183, 194, 201, 201, 203, 209, 214, 217, 220 and 221 cm⁻¹. That is without the field of a longitudinal wave, with which the highest is 231 cm⁻¹. No mode elsewhere is higher.", "On the zone's boundary, where a wave doubles the cell, the lowest mode at each point is 21 cm⁻¹ at q = (0, 0, 1/2), 25 cm⁻¹ at q = (1/2, 0, 0), 28 cm⁻¹ at q = (1/2, 0, 1/2), 29 cm⁻¹ at q = (0, 1/2, 0), 30 cm⁻¹ at q = (1/2, 1/2, 0), 31 cm⁻¹ at q = (1/2, 1/2, 1/2) and 33 cm⁻¹ at q = (0, 1/2, 1/2). The softest has 74% of its kinetic energy on Pb and 21% on Cl. Pb moves furthest. Here q is in the reciprocal axes of the conventional cell.", "The spectrum has no gap wider than 6 cm⁻¹.", "The mean frequency is 115 cm⁻¹. By element it is 102 for K, 62 for Pb and 139 for Cl. At 298 K the root-mean-square displacement along one axis, averaged over all directions, is 0.167 Å for K, 0.136 Å for Pb and 0.145 Å for Cl.", "The zero-point energy is 21.4 meV per atom, and the vibrational free energy, with it, is −55 meV per atom at 298 K, −221 at 600 K and −500 at 1000 K. At 298 K the entropy is 43.5 and the heat capacity at constant volume 24.2 J/(K·mol of atoms), which is 97% of 3R. These leave out anharmonicity and thermal expansion.", "Along (ζ, 0, 0), ζ = 0: 0 (×3), 31, 35, 36, 37, 38, 40, 41, 42, 44, 47, 47, 48, 52, 52, …, 212, 217, 220, 221, 221; ζ = 1/4*: 16, 17, 28, 32, 35, 36, 38, 38, 40, 41, 43, 43, 45, 46, 50, …, 211, 216, 219, 220, 221; ζ = 1/2: 25, 27, 31, 33, 37, 37, 38, 39, 39, 39, 41, 42, 48, 48, 52, …, 211, 214, 217, 218, 220.", "Along (0, ζ, 0), ζ = 0: 0 (×3), 31, 35, 36, 38 (×2), 40, 41, 42, 44, 47, 48, 52, 52, 54, 57, …, 209, 214, 217, 221, 232; ζ = 1/4*: 17, 20, 28, 34, 36, 36, 36, 37, 38, 41, 42, 44, 44, 48, 49, …, 212, 212, 217, 222, 228; ζ = 1/2: 29 (×2), 33 (×2), 36 (×2), 38 (×2), 39 (×2), 44 (×2), 45 (×2), 50 (×2), 53 (×2), 56 (×2), 62 (×2), 66 (×2), 71 (×2), 74 (×2), 78 (×2), …, 189 (×2), 199 (×2), 206 (×2), 220 (×2), 221 (×2).", "Along (0, 0, ζ), ζ = 0: 0 (×3), 31, 35, 36, 37, 38, 40, 41, 42, 44, 47, 47, 48, 52, 52, …, 210, 216, 217, 220, 221; ζ = 1/4*: 11, 11, 19, 30, 31, 34, 37, 38, 41, 43, 43, 45, 47, 48, 49, …, 210, 216, 217, 219, 221; ζ = 1/2: 21 (×2), 23 (×2), 35 (×2), 36 (×2), 42 (×2), 44 (×2), 48 (×2), 50 (×2), 52 (×2), 58 (×2), 60 (×2), 65 (×2), 71 (×2), 78 (×2), 80 (×2), …, 196 (×2), 202 (×2), 209 (×2), 217 (×2), 220 (×2)."]}, "run_times": {"this_calculation": ["r²SCAN+rVV10 single point, 217 runs: from 81 s (32 atoms, 16 k-points) to 12 min (64 atoms, 8 k-points) on 16 vCPUs, summing to 17 h.", "r²SCAN DFPT permittivity and Born charges with their ground state (32 atoms, 18 k-points, 96-point k-mesh for the field's response in a reduced basis): 21 min on 16 vCPUs (Intel Xeon).", "phonopy, phonon spectrum and thermal properties from given force constants (32 atoms): 10 s on 4 vCPUs (Intel Xeon).", "phonopy, phonon dispersion from given force constants (32 atoms): 2 s on 4 vCPUs (Intel Xeon).", "Together these used 272 vCPU-hours."]}}